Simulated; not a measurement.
{"formula": "SrCaSn", "space_group": "Pnma", "property": "point defect", "of": {"defect": "B on Sn's site"}, "method": {"name": "HSE06 supercell at one k-point, with the atoms held where r²SCAN left them after a search in PBEsol, and corrected for its size", "program": "VASP 6.6.1, with our DFT code for the band gap and the permittivities, our DFT code for the step to the valence-band top, and pydefect 0.10.1 for the correction", "known_error": "Only two deep acceptors' levels were checked, which were 0.06 and 0.13 eV deeper than measured. Any check of this hybrid's levels against measurement, here or in the notes, used r²SCAN's step from the supercell's highest filled level to the valence-band top. None was repeated with the hybrid's own step, which is used here. That step is calculated in our DFT code, and is taken to be the same in VASP."}, "notes": ["Charges from +1 to −1 were calculated, in a supercell of 48 atoms whose images lie 12.8 Å apart. There, at one mean-value k-point, away from Γ, VASP relaxed eight defect structures with PBEsol, and then, with r²SCAN, the best at each charge that the defect held. A relaxation stops, often at its first step in the second functional, once it is predicted to gain under 4 meV more in the first or 8 meV in the second, and that gain is counted. One that runs out of steps may have up to 50 meV left. The size correction (after Kumagai and Oba) uses a static permittivity of 22 to 23 by axis.", "Only the nearest neighbours are listed, so longer bonds may be left out."], "structure": {"cell": {"a": 8.455, "b": 5.17, "c": 9.609}, "sites": [["Sr", "4c", 0.0211, 0.25, 0.1821], ["Ca", "4c", 0.1488, 0.25, 0.5714], ["Sn", "4c", 0.2652, 0.25, 0.8916]], "relaxed_in": "r²SCAN", "starting_structure": "a measured one from the Crystallography Open Database"}, "values": {"host_band_gap_eV": 0.67, "stable_charges": [0, -1], "transition_levels": [{"charges": "0/-1", "above_valence_band_eV": 0.39, "below_conduction_band_eV": 0.29}]}, "ground_state": {"method": "r²SCAN", "program": "our DFT code", "energy_above_hull_meV_per_atom": 0, "magnetic_order": "none"}, "notes_on_the_results": {"notes": ["VASP then ran HSE06 on two of the defect's structures and on the perfect cell, with the atoms held. Those are the states that were stable in r²SCAN or might become so, and the hybrid hasn't tested any other charge. The valence-band top is the perfect cell's highest level, moved by HSE06's own step from its k-point to the true top, and the gap of 0.7 eV is HSE06's by our DFT code. These values leave out spin–orbit coupling, which narrows the ground state's gap by 0.04 eV. The step from the perfect cell's highest filled level to the valence-band top is 0.12 eV, by two HSE06 runs in our DFT code on r²SCAN's structures: the perfect supercell at its one k-point, and the crystal's own cell on a k-mesh. Having only one k-point shifts that level, usually downwards through the exact exchange, and counting the step from it cancels that error.", "As the Fermi level rises through the gap, the defect's charge goes from 0 to −1. (0/−1) lies 0.39 eV above the valence-band top and 0.29 eV below the conduction-band bottom. No positive state was found to be stable in the gap.", "Counting from the valence-band top, the study from r²SCAN's energies, in the same gap, has (0/−1) at 0.45 eV.", "At a charge of −1, it has 4 Ca at 2.77 to 2.93 Å and 3 Sr at 3.08 to 3.68 Å, where Sn had 4 Ca at 3.19 to 3.26 Å and 5 Sr at 3.47 to 3.74 Å (of which 2 Sr are now 3.95 to 4.03 Å away). At a charge of 0, with one unpaired electron and 54% of the atoms' spin on one B, it has 4 Ca at 2.83 to 3.08 Å and 3 Sr at 3.13 to 3.79 Å, where Sn had 4 Ca at 3.19 to 3.26 Å and 5 Sr at 3.47 to 3.74 Å (of which 2 Sr are now 3.99 to 4.04 Å away).", "The remaining notes are on the crystal's structure and ground state.", "At its size, the gap in r²SCAN is typically 20 to 40% too narrow, by our tests, and can be under half the real one."]}, "run_times": {"this_property": ["Our DFT code, r²SCAN single point, 2 runs (12 atoms): 11 s (24 k-points) and 19 s (90 k-points) on 4 vCPUs (AMD EPYC).", "Our DFT code, HSE06 single point with band energies (12 atoms, 54 k-points, bands at 4 k-points): 2.5 min on 32 vCPUs (AMD EPYC).", "Our DFT code, r²SCAN single point with band energies (12 atoms, 54 k-points, bands at 4 k-points): 13 s on 4 vCPUs (AMD EPYC).", "Our DFT code, r²SCAN DFPT Γ-point phonons, permittivity and Born charges with their ground state (12 atoms, 90 k-points, further k-points of its own for the field's response): 2.3 min on 16 vCPUs (AMD EPYC).", "pydefect, finite-size charge corrections, 8 runs: 2 to 3 s each on 4 vCPUs (AMD EPYC), summing to 19 s.", "Our DFT code, HSE06 single point of the perfect supercell for the step to the valence-band top (48 atoms, 1 k-point): 34 s on 16 vCPUs (Intel Xeon).", "Our DFT code, HSE06 single point with band edges for the step to the valence-band top (12 atoms, 45 k-points): 22 s on 16 vCPUs (Intel Xeon).", "Its runs, timed or not, include those on the perfect crystal, and the semilocal search for the defect's structures."]}}